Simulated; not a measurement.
{"formula": "LiZnPO4", "space_group": "Cc", "property": "the electronic and static permittivities, Born charges and optical vibrations at Γ", "method": {"name": "the dielectric response, starting from the crystal as relaxed in PBE", "program": "our DFT code", "run_in": "PBE", "as_run": ["Our DFT code calculated the response to a field and the vibrations at Γ by perturbation theory in PBE, for the relaxed crystal."], "by_quantity": ["birefringence: PBE, of the electrons alone, at long wavelengths; in size", "refractive index: PBE, of the electrons alone, at long wavelengths"], "in_general": "Perturbation theory gives the electronic permittivity and, except in most magnets, the Born charges. Where it can't take the ground state's functional, another stands in. Harmonic vibrations give the ions' part. Against measurements, r²SCAN's electronic permittivity was typically 5% off (HSE06's 2%), at worst 31% high or 66% low, and the top frequency 3%. Across 120 crystals, r²SCAN's static permittivity was typically 4% off below 20, and 21% above. Our DFT code gives the electrons' response and force constants. A repeat uses VASP. Our own scripts take slopes where runs give only forces or Berry phases, impose symmetry and sum rules, find the modes, and apply Gonze and Lee's formulas."}, "notes": ["Our DFT code calculated the response to a field and the vibrations at Γ by perturbation theory in PBE, for the relaxed crystal."], "structure": {"cell": {"a": 17.487, "b": 9.881, "c": 17.378, "beta": 111.01}, "sites": [["Li", "4a", 0, 0.0282, 0], ["Li", "4a", 0.0272, 0.4429, 0.4981], ["Li", "4a", 0.0335, 0.3165, 0.7479], ["Li", "4a", 0.0646, 0.2148, 0.2497], ["Li", "4a", 0.2464, 0.2809, 0.998], ["Li", "4a", 0.2805, 0.1963, 0.4986], ["Li", "4a", 0.284, 0.067, 0.7486], ["Li", "4a", 0.314, 0.4639, 0.2495], ["Zn", "4a", 0.1221, 0.2167, 0.6228], ["Zn", "4a", 0.1536, 0.313, 0.1232], ["Zn", "4a", 0.1597, 0.4416, 0.3733], ["Zn", "4a", 0.1844, 0.0299, 0.8723], ["Zn", "4a", 0.3726, 0.0324, 0.1225], ["Zn", "4a", 0.4028, 0.4345, 0.6236], ["Zn", "4a", 0.4073, 0.3055, 0.873], ["Zn", "4a", 0.4375, 0.2182, 0.3735], ["P", "4a", 0.1902, 0.0281, 0.0607], ["P", "4a", 0.2166, 0.4423, 0.5618], ["P", "4a", 0.2185, 0.3069, 0.8103], ["P", "4a", 0.2477, 0.2196, 0.3117], ["P", "4a", 0.438, 0.2793, 0.0605], ["P", "4a", 0.4683, 0.1929, 0.5623], ["P", "4a", 0.4705, 0.0574, 0.8102], ["P", "4a", 0.4958, 0.4711, 0.3118], ["O", "4a", 0.0084, 0.1843, 0.8244], ["O", "4a", 0.0161, 0.2544, 0.6368], ["O", "4a", 0.0439, 0.4002, 0.077], ["O", "4a", 0.0492, 0.3568, 0.3255], ["O", "4a", 0.0734, 0.0322, 0.3012], ["O", "4a", 0.1135, 0.0359, 0.5715], ["O", "4a", 0.139, 0.3548, 0.5486], ["O", "4a", 0.145, 0.405, 0.7944], ["O", "4a", 0.17, 0.2541, 0.2353], ["O", "4a", 0.1757, 0.1832, 0.047], ["O", "4a", 0.1998, 0.4693, 0.983], ["O", "4a", 0.2077, 0.0335, 0.4862], ["O", "4a", 0.2027, 0.2109, 0.7351], ["O", "4a", 0.2289, 0.2158, 0.8868], ["O", "4a", 0.2344, 0.4604, 0.1367], ["O", "4a", 0.2339, 0.2828, 0.3881], ["O", "4a", 0.2581, 0.064, 0.3245], ["O", "4a", 0.2673, -0.0018, 0.1388], ["O", "4a", 0.2925, 0.3497, 0.5767], ["O", "4a", 0.2978, 0.3916, 0.8261], ["O", "4a", 0.3256, 0.2781, 0.3003], ["O", "4a", 0.3618, 0.2156, 0.0722], ["O", "4a", 0.3904, 0.1052, 0.5476], ["O", "4a", 0.3961, 0.1537, 0.7946], ["O", "4a", 0.4185, 0.4965, 0.7347], ["O", "4a", 0.4256, 0.4349, 0.0483], ["O", "4a", 0.4522, 0.2206, 0.9833], ["O", "4a", 0.4539, 0.0387, 0.235], ["O", "4a", 0.4542, 0.2851, 0.4856], ["O", "4a", 0.4834, 0.0327, 0.3878], ["O", "4a", 0.4797, 0.4666, 0.8871], ["O", "4a", 0.4844, 0.2879, 0.6381]], "relaxed_in": "PBE", "starting_structure": "a measured one from the Crystallography Open Database"}, "values": {"electronic_permittivity": 2.67, "static_permittivity": 6.0, "refractive_index": 1.634, "birefringence": 0.012, "lowest_optical_vibration_at_Γ_in_cm⁻¹": 49, "highest_vibration_at_Γ_without_the_longitudinal_shift_in_cm⁻¹": 1081, "highest_vibration_at_Γ_with_the_longitudinal_shift_in_cm⁻¹": 1091}, "notes_on_the_results": {"notes": ["Electronic permittivity ε∞, with the ions held: 2.67 along b, and from 2.65 to 2.69 in the plane of a and c, with a mean of 2.67. Well below the gap and above the vibrations, the mean gives a refractive index of 1.634, and the birefringence is 0.012.", "Born charges in e, as means over directions, with their range over an element's sites: Li +1.08 to +1.09, Zn +2.13 to +2.15, P +3.25 to +3.28, O −1.65 to −1.59.", "Static permittivity, with the ions free and the cell held: 6.10 along b, and from 5.75 to 6.28 in the plane of a and c, with a mean of 6.04. Of the 3.37 that the ions add to the mean, 0.19 comes from the vibration at 193 cm⁻¹ (kinetic energy 51% O and 37% Zn). The lowest vibration that adds 0.1 or more is at 156 cm⁻¹ (65% O and 24% Zn), and adds 0.12. The polar vibrations' mean frequency, weighted by what each adds and taken over inverse squares, is 246 cm⁻¹. That leaves out those under 109 cm⁻¹, which together add only 0.10.", "Optical vibrations at Γ, without the longitudinal shift, run from 49 to 1081 cm⁻¹, and number 333. The lowest one's kinetic energy is 44% Zn, 35% O and 18% P, and the highest one's 57% O and 43% P. With the field that a long polar wave brings, the highest frequency in any direction is 1091 cm⁻¹."]}, "run_times": {"this_calculation": ["Our DFT code, PBE DFPT Γ-point phonons, permittivity and Born charges with their ground state (112 atoms, 9 k-points): 12 h on 16 vCPUs (AMD EPYC)."]}}